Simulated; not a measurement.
{"formula": "NpF5", "space_group": "C2/c", "property": "effective masses", "method": {"name": "r²SCAN+rVV10 without spin–orbit coupling or phonons, as the bare bands' conductivity masses, averaged over each edge's carriers at 300 K", "program": "The DFT code and BoltzTraP2 26.3.1"}, "notes": ["A carrier's mass is the harmonic mean over directions.", "The distance to the next band is the least at one k-point, among the states within 0.1 eV of the edge.", "A density-of-states mass is that of one band with both spins which would hold as many carriers.", "The moments are held in their order, which a real crystal may have lost at 300 K. Another order, even of nearly the same energy, can halve or double a heavy mass.", "Values are capped at 50 mₑ. A heavier mass is only rough, and the interpolation's noise can make it far too light.", "In reality an actinide's 5f bands are much changed by spin–orbit coupling and by correlation, which are left out, so the figures for any edge that is made of them are only a rough guide.", "The remaining notes are on the crystal's structure and ground state.", "A partly filled 5f shell has several states in r²SCAN, and a calculation can end in one that is up to 0.1 eV per atom above the lowest, with another gap and another ranking of the magnetic orders.", "The ground state's moments on neptunium are the spins alone, without the orbital moments that spin–orbit coupling brings. The real moments on neptunium, and their order, may be quite different, or they may vanish.", "r²SCAN puts the filled 5f levels of neptunium too high and the empty ones too low, so the real gap may be much wider than r²SCAN's, as it was by 1.5 to 2 eV in our tests of three dioxides.", "r²SCAN+rVV10 can choose the wrong magnetic order, or give one to a crystal that really has none."], "caution": "Some of these results are doubtful; see the notes after them.", "structure": {"cell": {"a": 7.574, "b": 6.238, "c": 8.996, "beta": 118.49}, "sites": [["Np", "4a", 0, 0, 0], ["F", "4e", 0, -0.0083, 0.25], ["F", "8f", 0.0959, 0.3035, 0.0313], ["F", "8f", 0.2813, 0.1133, 0.6311]], "relaxed_in": "r²SCAN+rVV10", "starting_structure": "a calculated one from the Alexandria database"}, "values": {"electron_mass_mₑ": "over 50", "electron_masses_by_direction_mₑ": {"at 8° from [101]": "over 50", "along b": "over 50", "at 3° from [10−1]": "over 50"}, "electron_density_of_states_mass_mₑ": 18, "effective_density_of_conduction_states_at_300_K_per_cm3": 2e+21, "conduction_bottom_at": "Γ", "distance_to_the_next_conduction_band_of_its_spin_eV": 0.0, "distance_to_the_conduction_bottom_of_the_other_spin_eV": 0.41, "hole_mass_mₑ": 14, "hole_masses_by_direction_mₑ": {"along c": 5.3, "along b": 43, "normal to the bc plane": "over 50"}, "hole_density_of_states_mass_mₑ": 11, "effective_density_of_valence_states_at_300_K_per_cm3": 8.6e+20, "valence_top_at": "Γ", "distance_to_the_next_valence_band_of_its_spin_eV": 0.0, "distance_to_the_valence_top_of_the_other_spin_eV": 2.4}, "ground_state": {"method": "r²SCAN+rVV10", "program": "dft", "energy_above_hull_meV_per_atom": 43, "magnetic_order": "ferromagnetic", "kind_of_order_is_decided_in_this_method": false}, "notes_on_the_results": {"notes": ["Electrons, whose edge lies at Γ: 50 mₑ at 8° from [101], 68 along b and 240 at 3° from [10−1], with a harmonic mean of 77. Their density-of-states mass, that of one band with both spins which would hold as many carriers as all their valleys do, is 18.2 mₑ. At the edge's own wavevector, the next band of its spin lies 0.06 eV higher. Among the states within 0.1 eV of the edge, that vertical distance falls to zero. The other spin's edge lies about 0.41 eV higher.", "Holes, whose edge lies at Γ: 5.33 mₑ along c, 43.0 along b and 210 normal to the bc plane, with a harmonic mean of 13.9. Their density-of-states mass, that of one band with both spins which would hold as many carriers as all their valleys do, is 10.5 mₑ. At the edge's own wavevector, the next band of its spin lies 0.18 eV lower. Among the states within 0.1 eV of the edge, that vertical distance falls to zero. The other spin's edge lies about 2.40 eV lower.", "The gap of these bands, 1.36 eV, is well under HSE06's, 3.63, so their edges may be other states than the real ones, or have other shapes.", "The remaining notes are on the crystal's structure and ground state.", "Another structure of this formula, one from the Materials Project in space group I4/m, lies 20 meV per atom below the crystal.", "The magnetic order is undecided, since the lowest states are too close to rank with confidence.", "The gap depends on the order: in r²SCAN+rVV10 and on the same k-points, another state, with opposed spins and no net moment, has a gap that is 0.06 eV wider."], "on_the_method": {"known_error": "We have no test on magnets or on bands as narrow as its electrons' and holes', whose masses depend strongly on the functional, and whose real carriers often hop as small polarons."}}, "run_times": {"this_property": ["r²SCAN+rVV10 single point with band energies, 5 runs (12 atoms, 240 k-points, spin-polarised): from 58 s (bands at 104 k-points) to 2.1 min (bands at 320 k-points) on 16 vCPUs (Intel Xeon), summing to 7.8 min.", "BoltzTraP2, band interpolation and Boltzmann transport (12 atoms, 11 bands, 455 irreducible k-points): 9 s on 4 vCPUs (AMD EPYC).", "Together these used 2.1 vCPU-hours."]}}